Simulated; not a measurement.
{"formula": "Zr4TiBi", "space_group": "C2/c", "property": "orbital make-up of the electronic states", "method": {"name": "r²SCAN, with Löwdin's projections of the states", "program": "our DFT code", "known_error": "In our tests on 61 crystals, our DFT code and VASP agreed within 0.05 eV on a centre and 1 point on a share nine times in ten, but another choice of orbitals often changes a share by 10 to 60% of itself, and typically moves a centre by 0.1 eV, or by 0.3 for an early metal's d and 0.7 for a metal's p."}, "notes": ["Our DFT code projects the states on free atoms' orbitals, made orthogonal by Löwdin's method, and our own script averages over energy, so counts and shares are approximate.", "A shell's centre is the mean energy of the middle 80% of its filled states, over all its element's atoms, and its marks are the means around their 10% and 90% points. Its count includes its share of the bonds, so a formally empty shell has one too.", "Energies are from the Fermi level, and states are counted down to −17 eV. A shell may have gaps between its marks, so its centre is a mean and needn't be a level. Weight in a distant band can pull a mark far out, and the centre too.", "Densities of states are of both spins, and are converged to about 5%, except beside narrow peaks and in dips. Those at the Fermi level are averaged over about 0.1 eV, so beside a steep edge they take in its tail.", "The rest of the states lies in shells that aren't named, such as most elements' outer s, or in no orbital, as between the atoms. Most metals' empty p shells aren't projected on, so their neighbours' counts and shares take in part of that weight.", "These states are calculated without spin–orbit coupling, which would split Bi 6p."], "values": {"filled_shells": {"Zr 4d": {"electrons_per_atom": 3.1, "centre_eV": -1.31, "lower_mark_eV": -3.3, "upper_mark_eV": -0.3}, "Ti 3d": {"electrons_per_atom": 2.9, "centre_eV": -1.1, "lower_mark_eV": -2.2, "upper_mark_eV": -0.3}, "Bi 6s": {"electrons_per_atom": 1.6, "centre_eV": -11.56, "lower_mark_eV": -11.8, "upper_mark_eV": -9.4}, "Bi 6p": {"electrons_per_atom": 3.6, "centre_eV": -3.35, "lower_mark_eV": -4.6, "upper_mark_eV": -1.2}}, "states_at_the_fermi_level_per_eV_per_atom": 1.01, "mean_states_per_eV_per_atom_in_ranges_from_the_fermi_level": {"−1.5 to 0 eV": 1.29, "−0.3 to 0 eV": 1.13, "0 to 0.3 eV": 0.84, "0 to 1.5 eV": 0.9}, "shares_at_the_fermi_level_percent": {"Zr 4d": 70, "Ti 3d": 12, "Bi 6p": 4, "the rest": 13}, "states_at_the_fermi_level_per_eV_per_atom_of_its_element": {"Zr 4d": 1.06, "Ti 3d": 0.73, "Bi 6s": 0.012, "Bi 6p": 0.26}}, "structure": {"cell": {"a": 8.13, "b": 12.748, "c": 5.744, "beta": 111.47}, "sites": [["Zr", "8f", 0.0986, 0.1869, 0.0635], ["Zr", "8f", 0.2109, 0.4111, 0.3579], ["Ti", "4e", 0, 0.9987, 0.25], ["Bi", "4e", 0, 0.6148, 0.25]], "relaxed_in": "r²SCAN", "starting_structure": "a calculated one from the Alexandria database"}, "ground_state": {"method": "r²SCAN", "program": "our DFT code", "energy_above_hull_meV_per_atom": 113, "magnetic_order": "none"}, "notes_on_the_results": {"notes": ["Within 1.5 eV of the Fermi level the density of states, per eV and atom and averaged over about 0.1 eV, is highest (1.48) at −0.75 eV. It stays above half of that from −2.03 to +0.23 eV, which reaches beyond those 1.5 eV. Within 1.5 eV of the Fermi level it is lowest (0.67) at +0.75 eV."]}, "run_times": {"this_property": ["Our DFT code, r²SCAN single point with density of states (12 atoms, 252 k-points, 1,200-point k-mesh for the density of states): 41 s on 16 vCPUs (AMD EPYC)."]}}